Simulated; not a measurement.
{"formula": "Zr4MnZn3", "space_group": "P4/mmm", "property": "relaxed structure and formation energy", "method": {"name": "r²SCAN", "program": "dft", "known_error": "On magnetic metals in our tests, it missed measured formation enthalpies by 0.08 eV per atom and volumes by 2% on average. Its competing phases and elements may have used one too. Put on one zero, their energies agreed within 0.13 meV per atom in nine of ten, but about one magnetic run in fifty ended in another state."}, "notes": ["A learned potential took the relaxation's first steps, and DFT finished it. No distortion of lower symmetry was looked for, except any that an order of spins or orbitals brings, so the crystal may be unstable against one.", "The hull is built from a list of measured and predicted phases of these elements, in the same method. Most of those were relaxed by a learned potential and then loosely by DFT, which in a few left the potential's cell as it was.", "In our tests the cohesive energies of 22 transition metals missed by 0.4 eV per atom on average, and a compound carries its elements' errors in proportion.", "The states at the Fermi level are averaged over about 0.1 eV.", "A label such as Zr1 counts that element's sites, in the structure's order.", "The formation energy is relative to ω-Zr (lower in r²SCAN than its usual form), antiferromagnetic δ-Mn (lower in r²SCAN than its usual form) and hcp Zn.", "Our list of phases has no other structure of this formula, so none was compared.", "r²SCAN can give a metal moments that are too large, or that the real one lacks, and can choose the wrong order."], "caution": "Some of these results are doubtful; see the notes after them.", "values": {"formation_energy_eV_per_atom": -0.234, "energy_above_hull_meV_per_atom": 39, "cohesive_energy_eV_per_atom": 4.04, "band_gap_eV": 0.0, "states_at_fermi_level_per_eV_per_atom": 0.55, "unenhanced_sommerfeld_coefficient_mJ_per_K2_per_mol_of_atoms": 1.29, "density_g_per_cm3": 6.91, "volume_Å3_per_atom": 18.49, "magnetic_order": "ferromagnetic", "kind_of_order_is_decided_in_this_method": false, "net_moment_μB_per_formula_unit": 1.77, "dimensions_of_bonding": 3, "is_polar": false, "nearest_neighbours_Å": {"Zr–Zn": 2.87, "Zr–Mn": 2.89}, "neighbours": {"Zr1": "4 Mn at 2.89 Å, 4 Zn at 2.90 Å and 6 Zr (4 at 3.31, 1 at 3.37 and 1 at 3.39 Å)", "Zr2": "8 Zn (4 at 2.87 and 4 at 2.88 Å) and 6 Zr (4 at 3.31, 1 at 3.35 and 1 at 3.37 Å)", "Mn": "8 Zr at 2.89 Å, 4 Mn at 3.31 Å and 2 Zn at 3.40 Å", "Zn1": "8 Zr at 2.88 Å and 6 Zn (4 at 3.31 and 2 at 3.34 Å)", "Zn2": "8 Zr (4 at 2.87 and 4 at 2.90 Å), 5 Zn (4 at 3.31 and 1 at 3.34 Å) and 1 Mn at 3.40 Å"}, "lowest_mixture_of_other_formulas": [{"formula": "ZrZn", "space_group": "Pm-3m", "share_of_atoms": 0.75, "formation_energy_eV_per_atom": -0.322, "structure_is_from": "the Materials Project"}, {"formula": "ZrMn2", "space_group": "P6_3/mmc", "share_of_atoms": 0.188, "formation_energy_eV_per_atom": -0.171, "structure_is_from": "the Materials Project"}, {"formula": "Zr", "share_of_atoms": 0.062}], "energy_above_that_mixture_meV_per_atom": 39}, "structure": {"cell": {"a": 3.313, "c": 13.476}, "sites": [["Zr", "2g", 0, 0, 0.1258], ["Zr", "2g", 0, 0, 0.3759], ["Mn", "1c", 0.5, 0.5, 0], ["Zn", "1d", 0.5, 0.5, 0.5], ["Zn", "2h", 0.5, 0.5, 0.2524]], "relaxed_in": "r²SCAN", "before_relaxation": {"source": "a calculated one from the Alexandria database", "space_group": "P4/mmm", "cell": {"a": 3.295, "c": 13.321}, "sites": [["Zr", "2g", 0, 0, 0.1142], ["Zr", "2g", 0, 0, 0.3716], ["Mn", "1c", 0.5, 0.5, 0], ["Zn", "1d", 0.5, 0.5, 0.5], ["Zn", "2h", 0.5, 0.5, 0.2446]]}}, "notes_on_the_results": {"notes": ["The magnetic order is undecided, since the lowest states are too close to rank with confidence."]}, "run_times": {"relaxation_and_ground_state": ["The learned potential PET-OMat, first guess at the structure, which DFT may not use (8 atoms): 9 s on 4 vCPUs (AMD EPYC).", "r²SCAN single point, 2 runs (8 atoms, spin-polarised): 18 s (64 k-points) and 43 s (288 k-points, light settings) on 4 vCPUs (AMD EPYC).", "r²SCAN relaxation, 2 runs (8 atoms, 256 k-points, spin-polarised): 11 s (5 steps) and 17 s (8 steps) on 16 vCPUs (AMD EPYC).", "r²SCAN single point, 6 runs (spin-polarised): from 16 s (8 atoms, 288 k-points, light settings) to 45 s (16 atoms, 144 k-points, light settings) on 4 vCPUs (AMD EPYC), summing to 3.0 min.", "r²SCAN single point, 5 runs (spin-polarised): from 16 s (16 atoms, 144 k-points, light settings) to 33 s (32 atoms, 108 k-points, light settings) on 16 vCPUs (AMD EPYC), summing to 1.9 min.", "r²SCAN single point with band energies (8 atoms, 576 k-points, bands at 162 k-points, spin-polarised): 19 s on 16 vCPUs (AMD EPYC).", "Together these used 59 vCPU-minutes."]}}